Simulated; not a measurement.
{"formula": "Pb2ZrTiO6", "space_group": "Cm", "property": "surface energy and band edges", "of": {"face": "(1 1 -1)", "terminations": ["half a plane of O, with Pb at 0.46 Å beneath it as cut", "half a plane of O, with Zr at 0.21 Å beneath it as cut"]}, "method": {"name": "r²SCAN on a slab", "program": "dft"}, "notes": ["Those differ slightly, which adds to the error of any difference between the runs, and can by itself fail a check.", "The cut leaves half of one plane on each side, and a face that ends in a whole plane can have very different values.", "The slab's two sides differ, so its energy and stress are their means, and any pair of numbers is in the order of the terminations.", "The slab is bare and stoichiometric. A learned potential (PET-OMat) chose its cut.", "The values leave out spin–orbit coupling.", "The remaining notes are on the crystal's structure and ground state.", "In a wide-gap oxide of Ti, V, Nb, Ta, Mo or W, the gap in r²SCAN is typically 0 to 15% below the measured edge of absorption, by our tests.", "With spin–orbit coupling a gap in r²SCAN is usually too narrow, so it needn't be nearer the real one than the gap without."], "caution": "Some of these results are doubtful; see the notes after them.", "values": {"mean_surface_energy_J_per_m2": null, "ionisation_energy_eV": null, "electron_affinity_eV": null}, "structure": {"cell": {"a": 5.962, "b": 5.804, "c": 7.983, "beta": 90.44}, "sites": [["Pb", "2a", 0, 0, 0], ["Pb", "2a", 0.001, 0, 0.5207], ["Zr", "2a", 0.4454, 0, 0.2727], ["Ti", "2a", 0.4693, 0, 0.7731], ["O", "2a", 0.3984, 0, 0.0136], ["O", "2a", 0.4001, 0, 0.5399], ["O", "4b", 0.1559, 0.2506, 0.7797], ["O", "4b", 0.1641, 0.2363, 0.2844]], "relaxed_in": "r²SCAN", "starting_structure": "a calculated one from the Materials Project", "slab": {"atoms": 50, "thickness_A": 18.5, "surface_cell": {"a": 4.16, "b": 8.98, "gamma": 90.4}}}, "ground_state": {"method": "r²SCAN", "program": "dft", "energy_above_hull_meV_per_atom": 29, "magnetic_order": "none"}, "notes_on_the_results": {"notes": ["As cut, the slab has an electric field inside, from a polar cut or from charge that passes between its sides, and it wasn't relaxed. Another termination of this face needn't have one. Such a field tilts a slab's levels, and makes its energy depend on its thickness. So its figures are unreliable, and none is given as a value.", "The cut breaks 10.7 Pb–O (2.38 to 2.69 Å), 5.4 Zr–O (2.15 to 2.17 Å) and 2.7 Ti–O (2.37 Å) bonds per nm², besides 8.0 Pb–O (2.82 to 2.97 Å) contacts, for the two new faces together.", "The remaining notes are on the crystal's structure and ground state.", "The crystal's relaxation began in space group P1 with 10 atoms in the primitive cell, and ended within 0.03 Å of the higher symmetry of space group Cm.", "Another structure of this formula, one from the Materials Project in space group P4mm, lies 8 meV per atom below the crystal."], "on_the_method": {"known_error": "None applies, since it gives no value."}}, "run_times": {"this_property": ["The learned potential PET-OMat, first guess at the structure, which DFT may not use (10 atoms): 11 s on 4 vCPUs (AMD EPYC).", "The learned potential PET-OMat, screening and relaxations of candidate slabs, 6 runs (at most 128 atoms): from 50 s (1 face) to 5.4 min (12 faces) on 16 vCPUs, summing to 13 min.", "r²SCAN single point, 2 runs (30 atoms, cell with vacuum): 38 s (25 k-points) and 2.8 min (169 k-points) on 16 vCPUs (AMD EPYC).", "r²SCAN single point, 5 runs: from 16 s (10 atoms, 108 k-points) to 31 s (20 atoms, 54 k-points) on 4 vCPUs (AMD EPYC), summing to 1.8 min.", "r²SCAN single point, 29 runs: from 9 s (20 atoms, 63 k-points) to 8.4 min (100 atoms, 49 k-points, cell with vacuum) on 16 vCPUs, summing to 48 min.", "r²SCAN relaxation in a fixed cell, 4 runs (9 k-points, cell with vacuum): from 31 s (40 atoms, 8 steps) to 82 s (60 atoms, 9 steps) on 16 vCPUs (AMD EPYC), summing to 3.6 min.", "r²SCAN single point with band energies, 2 runs (60 atoms, 12 k-points, bands at 29 k-points, cell with vacuum): 87 to 88 s each on 16 vCPUs (AMD EPYC).", "r²SCAN single point with band energies, 2 runs (10 atoms, bands at 1 k-point): 12 s (50 k-points) and 13 s (60 k-points) on 4 vCPUs (AMD EPYC).", "HSE06 single point with band energies (10 atoms, 50 k-points, bands at 4 k-points): 19 s on 16 vCPUs (AMD EPYC).", "HSE06 single point, 2 runs (40 atoms, 6 k-points, cell with vacuum): 17 to 19 min each on 16 vCPUs (AMD EPYC).", "Together these used 29 vCPU-hours.", "These runs were for 11 cuts of its faces together."]}}